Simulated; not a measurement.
{"material": "amorphous Ti₆₀Zr₄₀ oxide", "nominal_atomic_percent": {"O": 66.67, "Ti": 20.0, "Zr": 13.33}, "how_its_cells_were_made": "The learned potential PET-MAD-S 1.6 cooled 6 melts of about 100 atoms (starting temperature 3300 to 3900 K) at 73 to 85 K/ps, with its pressure corrected to DFT's, to 45% of their starting temperature, and then to 300 K in a few ps. VASP, in r²SCAN+rVV10 without spin, then relaxed each glass's atoms and volume at 0 K. Springs kept the hot anions from pairing. So fast a quench leaves more disorder than a real glass has, and the composition may really crystallise or unmix.", "cells": 6, "density": {"method": "The volume that VASP's r²SCAN+rVV10 gave after the learned potential's quench.", "known_error": "It was 4% from the measured density (root mean square) in 45 oxide glasses and dense films.", "g_per_cm3": 4.64}, "thermal_conductivity": {"method": "Calculated by the harmonic theory of Allen and Feldman, in r²SCAN+rVV10 without spin, by our plane-wave PAW DFT code. That relaxed each cell's atoms again at its volume, to 0.003 eV/Å, and found its force constants by perturbation theory, at 500 eV and Γ. They were interpolated to 4×4×4 wavevectors, with the long-ranged forces of the Born charges. A mode's diffusivity sums its couplings to the others by the heat flux, and we gave that sum's delta function a Gaussian's standard deviation of 1.2 meV, which is four spacings of the lower half of the modes. The modes have Bose–Einstein statistics, and the structure is frozen at every temperature. Anharmonicity, the long free paths of sound waves, any electrons' heat and a film's interfaces are left out.", "known_error": "It usually reads low, and it failed its check on films. For about 55 bulk oxide glasses at room temperature, it gave a median 0.8 of the measured value, and 0.65 to 1.1 for eight in ten. About a quarter of those were measured as diffusivities, which we multiplied by our own heat capacities. For 19 oxide and nitride films the median was 0.8 too, but that range was 0.5 to 1.6, and it predicted the changes between one laboratory's films no better than assuming none. In–Zn and In–Ga–Zn oxides read 0.45 to 0.75, and no oxide of Hf or Zr could be checked. Other temperatures are nearly unchecked, and the cold values can be much lower still, as Si₃N₄'s was at 100 K.", "numerical_tests": "In tests on three to fourteen oxide cells each, other k-points, a higher cutoff or HSE06 moved the value at 300 K by under 2%. Twice the atoms moved Al₂O₃'s by 2%, and SiO₂'s by −1 ± 8%. VASP's force constants, with our own sum, agreed within 3% in two cells.", "at_300_k_w_per_m_k": 1.12, "its_standard_error_over_the_cells": 0.02, "by_cell_at_300_k_w_per_m_k": {"1": 1.09, "2": 1.12, "3": 1.1, "4": 1.22, "5": 1.1, "6": 1.09}, "thermal_diffusivity_at_300_k_mm2_per_s": 0.426, "by_temperature_w_per_m_k": {"100 K": 0.496, "150 K": 0.734, "200 K": 0.908, "250 K": 1.03, "300 K": 1.12, "400 K": 1.23, "500 K": 1.29, "600 K": 1.33}}, "minimum_thermal_conductivity": {"method": "Cahill and Pohl's formula, for comparison, with the speeds of sound from Voigt's averages of VASP's r²SCAN+rVV10 elastic constants. For those a learned potential proposed how the ions follow a strain.", "known_error": "For about 75 oxides and nitrides, the value at 300 K was a median 1.0 times the measured one, and 0.7 to 1.6 for eight in ten. Such cells' Young's moduli average about a fifth under the measured ones, so the speeds are probably a tenth low.", "longitudinal_and_transverse_speeds_km_per_s": [6.39, 3.29], "at_300_k_w_per_m_k": 1.2, "at_high_temperature_w_per_m_k": 1.4}, "thermodynamics": {"method": "Our harmonic sums over the same r²SCAN+rVV10 modes of our DFT code, at constant volume.", "known_error": "They weren't checked against measurements. They leave out anharmonicity, expansion, the glass transition and the configurational entropy.", "heat_capacity_j_per_g_k": {"100 K": 0.203, "150 K": 0.332, "200 K": 0.434, "250 K": 0.511, "300 K": 0.567, "400 K": 0.639, "500 K": 0.68, "600 K": 0.705}, "vibrational_entropy_at_300_k_j_per_k_and_mole_of_atoms": 17.5, "zero_point_energy_mev_per_atom": 72.6}, "vibrations": {"method": "Our sums over the same harmonic r²SCAN+rVV10 modes and Allen–Feldman diffusivities of our DFT code, with the cells pooled. A participation ratio is 1 where all atoms share a mode's energy equally.", "known_error": "They weren't checked against measurements. In four cells of various glasses, VASP's wavenumbers agreed within about 5 cm⁻¹ (root mean square). So small a cell describes the lowest band poorly, and overstates a localised mode's participation ratio.", "columns": ["per cent of the modes", "their mean diffusivity in mm²/s", "per cent of the conductivity at 300 K", "their mean participation ratio at Γ", "per cent of the infrared intensity at Γ, by the Born charges of every cell"], "by_wavenumber_per_cm": {"0 to 50": [0.8, 1.456, 3.9, 0.15, 0.1], "50 to 100": [4.1, 0.714, 9.2, 0.28, 0.7], "100 to 150": [7.3, 0.543, 12.3, 0.34, 1.6], "150 to 200": [8.6, 0.48, 12.3, 0.4, 3.3], "200 to 250": [8.9, 0.444, 11.4, 0.43, 5.9], "250 to 300": [8.9, 0.426, 10.5, 0.47, 10.2], "300 to 350": [8.7, 0.4, 9.1, 0.48, 12.7], "350 to 400": [8.4, 0.363, 7.5, 0.47, 11.9], "400 to 450": [7.8, 0.34, 6.0, 0.44, 11.8], "450 to 500": [7.3, 0.316, 4.8, 0.42, 10.4], "500 to 550": [6.4, 0.303, 3.7, 0.36, 9.2], "550 to 600": [5.6, 0.288, 2.9, 0.35, 7.3], "600 to 650": [4.5, 0.292, 2.1, 0.33, 5.3], "650 to 700": [2.8, 0.279, 1.1, 0.3, 3.0], "700 to 750": [3.2, 0.33, 1.3, 0.31, 1.8], "750 to 800": [3.0, 0.296, 1.0, 0.24, 1.9], "800 to 850": [2.4, 0.267, 0.6, 0.19, 1.7], "850 to 900": [1.1, 0.21, 0.2, 0.09, 0.9], "900 to 950": [0.4, 0.107, 0.0, 0.05, 0.3]}}, "dielectric_response": {"method": "Perturbation theory in r²SCAN+rVV10 by our DFT code, on a shifted 2×2×2 mesh, with the ions' part from the harmonic modes at Γ. One soft mode can dominate that part in a cell, so these are medians over every cell.", "known_error": "These weren't themselves checked against measurements. In 356 oxide cells both constants were a median 2% above those of a method in VASP, whose static constant erred by about 25% against measured oxides. That one was 1.6 to 1.8 times too high for five of nine films with much La or Zr, and only 0.4 to 0.6 of the four highest measured constants, those of Nb₂O₅, SrTa₂O₆, LaLuO₃ and a bismuth borate.", "electronic_dielectric_constant": 5.25, "static_dielectric_constant": 27.5, "mean_born_charges_e": {"O": -2.62, "Ti": 5.05, "Zr": 5.5}}, "run_times": ["r²SCAN+rVV10 relaxation, perturbation theory with a field and Allen–Feldman sums in our DFT code, 6 runs (99 to 102 atoms): 493 to 581 s each on 16 vCPUs (AMD EPYC)."]}